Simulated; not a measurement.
{"step": "Rh(acac)(cod)* → Rh(cyclo[CCH2CH2CHCHCH2CH2CH])(acac)* + H*", "covered_by": "H*, 20 in the cell, or 11.2 a nm²", "abbreviations": {"acac": "acetylacetonate, C5H7O2", "cod": "1,5-cyclooctadiene, C8H12"}, "face": "Rh(211)", "about": "Part of a network of reactions for the thermal atomic layer deposition of Rh on itself. The slab was cut from the crystal at rev-vdW-DF2's lattice (a = 3.811 Å), and is 8.4 Å thick, with its lowest 50% of atoms held. It has (111) terraces three atoms wide, between (100) steps. In rev-vdW-DF2's tests of this slab with Cl, CO and an adatom, a finer k-mesh than the energies' moved an energy of adsorption by up to 0.02 eV (1.3%), a wider cell (where the site was the same) by 0.006 eV (0.4%), and more held layers by 0.03 eV (1.7%), where the percentages are of those energies' mean size. The clean slab has no moment in rev-vdW-DF2, but r²SCAN+rVV10 has a magnetic state that is 2 meV an atom lower, which isn't used.", "method": "Plane-wave PAW DFT in our DFT code. rev-vdW-DF2 made the structures and vibrations, from starts that learned potentials proposed, and r²SCAN+rVV10, optB88-vdW and RPBE are single points on those structures. optB88-vdW is close kin to rev-vdW-DF2, so their agreement shows little. RPBE has no dispersion, so it binds large fragments too weakly, to the slab and to each other. A star marks what is adsorbed. Energies are electronic, with no zero-point energy unless they say so. PET-MAD ran with D3 dispersion. The slab is Rh120, with its lowest 60 atoms held, in a cell of 1.78 nm² by 27.5 Å, with a dipole correction. Its k-mesh is 2×2 shifted for structures and 2×2 shifted for energies, which are extrapolated from a Gaussian smearing of 0.2 eV. Each energy had a search for lower electronic states. rev-vdW-DF2's also tested for a magnet, and the other methods have spin only where it found one. In a bond or a structure the slab's atoms are marked (s) and the layer's (l), and z is from the slab's highest atom under the layer alone. Atoms count as bonded within 1.22 times the sum of their covalent radii plus 0.1 Å, and hollows of different stacking aren't told apart. Wavenumbers are with the slab held still, so by the reduced mass the stretch of a bond to one of its atoms is too low, by up to about half where that atom is much the lighter. The layer is held still too, so the stretch of a heavy atom's bond to one of its light atoms can be several times too low. The layer's copies are spectators, and whatever the equation names is added to them. Every structure has that same count, which stay whole on the slab but are arranged anew, and its energy is taken against the layer alone, as its own search arranged it, which needn't be the lowest way. What is added can squeeze the spectators into the rest of a small cell, which can cost more than on a wide face at this coverage. Only a metal atom that is added, bare or in a complex, may bond to spectators, and not if one of its ligands is their like. Any other bond to one counts as another species, and so as another step. Whether such a layer would form, or last at a process's temperature, isn't tested here. Each reactant and product is at its lowest found, in a cell of its own with the whole layer. But Rh(acac)(cod)* was sought by landing the free molecule, so a lower form may lie behind a barrier. A path may pass through such a form, and the values still count from the given one.", "the_layer_alone_in_rev-vdW-DF2": {"copies_by_their_bonds": {"H to 2 Rh": 10, "H to 3 Rh": 10}}, "search": "The learned potential PET-MAD began 18 scans and 40 guesses with the bonds half made, tried tops in 80 further arrangements of the spectators, and refined the lowest. A further search put DFT's top on the clean face among the spectators. DFT tried only the lowest few paths, and a lower one may exist. Moves between sites, of the spectators too, are taken to be faster than the step.", "known_errors": ["Against 15 barriers of small molecules on Ru, Rh, Ir and NiAl, derived from measurements (three are those of functionals that match molecular beams, one of them RPBE), the mean absolute error was 0.41 eV (46% of the mean size) in rev-vdW-DF2, 0.50 (55%) in r²SCAN+rVV10, 0.35 (39%) in optB88-vdW and 0.16 (18%) in RPBE. On average rev-vdW-DF2 put the 7 from the gas 0.56 eV (77%) too low, the 5 splittings on the surface 0.29 eV (31%) too low and the 3 recombinations 0.28 eV (22%) too high. In rev-vdW-DF2, 29 differences between them of over 0.2 eV (0.87 on average) were 58% off, and 86% had the right sign. So rev-vdW-DF2 missed our pass mark (0.2 eV and 25%, with differences under 50% off and 85% right in sign). RPBE met it. Trends between faces are barely tested. No measured case had a halogen, a precursor or a large ligand, or was on Mo or a silicide.", "In all 26 whole reactions that were checked against tabulated enthalpies (of metal halides, carbonyls and RuO₄), all four methods put the way from the gaseous precursor to the film too far uphill, by a mean 1.6 to 1.9 eV a molecule (47% to 57% of the mean size). Their spread doesn't show this error, and how it's shared among the steps is unknown.", "That check is of clean faces. Among spectators only two values were checked, water's binding among O on Ru and CO's barrier to burning among O on Rh (with 0.44 of a layer, against the measured 0.5), and the mean absolute error was 0.18 eV (20% of the mean size) in rev-vdW-DF2, 0.33 (37%) in r²SCAN+rVV10, 0.18 (21%) in optB88-vdW and 0.27 (30%) in RPBE. These are too few for a pass.", "A lower arrangement may exist. A fragment that is no step's reactant has seldom had such a start.", "Of 161 random states and tops on covered faces, a search twice as long from another seed found one lower by over 0.1 eV for 29 (18%), by 1.12 eV at most, and only a higher one for 25. It found one for 1 of the 2 that had none.", "In 14 random cases with no spin in the narrower cells, VASP's r²SCAN+rVV10 gave the saddles' heights over their two ends within 0.008 eV of this program's on average (1.0% of their mean size), and 0.04 eV at worst."], "outcome": "The top is a saddle that was converged on DFT's forces, with a negative curvature along its mode. DFT relaxations from its two sides gave the structures before and after it. Those could stop at 0.05 eV/Å, so either may be a shelf and no true minimum.", "top_above_the_reactants_eV": {"covered": {"rev-vdW-DF2": 0.19, "r²SCAN+rVV10": 0.28, "optB88-vdW": 0.1, "RPBE": -0.25, "range": "0.53 eV, 259% of their mean size (0.18 eV without RPBE)"}, "clean": {"rev-vdW-DF2": 0.27, "r²SCAN+rVV10": 0.3, "optB88-vdW": 0.26, "RPBE": 0.28}}, "top_above_the_free_molecule_eV": {"covered": {"rev-vdW-DF2": -2.04, "r²SCAN+rVV10": -2.78, "optB88-vdW": -1.96, "RPBE": 1.12, "range": "3.90 eV, 197% of their mean size (0.82 eV without RPBE)", "signs": "differ, but only by RPBE's"}, "clean": {"rev-vdW-DF2": -3.24, "r²SCAN+rVV10": -3.96, "optB88-vdW": -3.19, "RPBE": 0.12}}, "rise_of_the_top_from_the_clean_face_eV": {"rev-vdW-DF2": 1.2, "r²SCAN+rVV10": 1.18, "optB88-vdW": 1.24, "RPBE": 1.0, "range": "0.24 eV, 21% of their mean size (0.06 eV without RPBE)", "signs": "agree"}, "entrance": "PET-MAD pressed the molecule through the layer onto the slab and lifted it off in several ways, and DFT relaxed only the highest point of the lowest one or two, with the height of its centre held and springs that keep its bonds from stretching far, which can raise it. A point whose layer then moved by over 0.8 Å is passed over, so the easiest way in may be lower. It lay 3.5 Å from the slab, and at -0.54 eV against the free molecule in rev-vdW-DF2. So no clear barrier over the gas was seen, but the potential may hide one further in.", "rates": {"about": "By transition-state theory, at kT/h over the highest in free energy of the top and the two sides, with no tunnelling, diffusion or count of equivalent paths. Where two fragments meet, a constant is per site, and is to be multiplied by both coverages. The adsorbate's atoms vibrate harmonically on a rigid slab, with imaginary modes and those under 50 cm⁻¹ raised to that, which understates the entropy of what is loosely bound. They leave out the layer's own vibrations and the entropy of its arrangements. The products apart have no energy here, so no rise to them is counted.", "°C": [200, 300, 400], "forward": {"rev-vdW-DF2_zero_point_change_to_the_top_eV": -0.07, "rev-vdW-DF2_prefactor_over_the_top_at_300_°C_per_s": "1.1e+13", "log10_rate_constant_per_s": {"rev-vdW-DF2": [11.7, 12.0, 12.2], "r²SCAN+rVV10": [10.7, 11.2, 11.5], "optB88-vdW": [12.6, 12.8, 12.8], "RPBE": [13.0, 13.1, 13.1], "range": [2.3, 1.9, 1.6], "range_without_RPBE": [1.9, 1.6, 1.3]}}, "from_the_gas": {"about": "Of an ideal gas that is trapped at every collision, and then either leaves or takes this step, on 15 sites a nm². It assumes a free way to where the path begins, which may be a ready hole in the layer, so the real chance may be orders of magnitude lower.", "collisions_per_site_and_s_at_10_Pa": [4600.0, 4200.0, 3800.0], "log10_chance_per_collision_if_the_way_in_is_free": {"rev-vdW-DF2": [0.0, 0.0, 0.0], "r²SCAN+rVV10": [0.0, 0.0, 0.0], "optB88-vdW": [0.0, 0.0, 0.0], "RPBE": [-21.0, -18.5, -16.6], "range": [21.0, 18.5, 16.6], "range_without_RPBE": [0.0, 0.0, 0.0]}}}, "in_rev-vdW-DF2": {"apart": {"Rh(acac)(cod)*": "Rh to 5 Rh; C to 1 Rh (×3); O to 1 Rh (×2); C to 2 Rh; H to 1 Rh", "H*": "H to 2 Rh"}, "along_the_path": {"before": {"eV_against_the_top_on_the_structures_mesh": -0.12, "parting_C26–H27_Å": 1.15, "bonded": "Rh to 3 Rh; C to 1 Rh (×3); O to 1 Rh; H to 1 Rh"}, "top": {"eV_against_the_top_on_the_structures_mesh": 0.0, "parting_C26–H27_Å": 1.43, "bonded": "Rh to 3 Rh; C to 1 Rh (×3); O to 1 Rh; H to 1 Rh"}, "after": {"eV_against_the_top_on_the_structures_mesh": -0.35, "parting_C26–H27_Å": 2.44, "bonded": "Rh to 3 Rh; C to 1 Rh (×3); O to 1 Rh; H to 2 Rh"}}, "at_the_top": {"bonds_to_the_slab_Å": {"Rh1–Rh(s)": [2.68, 2.91, 2.96], "C6–Rh(s)": [2.25], "O7–Rh(s)": [2.06], "C8–Rh(s)": [2.2], "C26–Rh(s)": [2.12], "H27–Rh(s)": [1.72]}, "own_bonds_Å": {"C2–C6": 1.51, "Rh1–O7": 2.28, "C6–O7": 1.34, "C6–C8": 1.44, "C8–C10": 1.44, "C10–C11": 1.5, "Rh1–O15": 2.09, "C10–O15": 1.28, "Rh1–C16": 2.14, "Rh1–C18": 2.1, "C16–C18": 1.43, "C18–C20": 1.51, "C20–C23": 1.53, "Rh1–C26": 2.17, "C23–C26": 1.53, "Rh1–C28": 2.11, "C26–C28": 1.42, "C28–C30": 1.52, "C16–C33": 1.52, "C30–C33": 1.54}, "bader_charge_e": -0.05, "bader_charges_e": {"Rh1": 0.61, "C2": 0.03, "C6": 0.56, "O7": -1.02, "C8": -0.1, "C10": 0.77, "C11": 0.01, "O15": -1.09, "C16": -0.09, "C18": -0.07, "C20": 0.04, "C23": 0.04, "C26": -0.2, "C28": -0.06, "C30": 0.05, "C33": 0.06}, "work_function_eV": {"the_layer_alone": 5.7, "with_it": 4.31}, "wavenumbers_cm-1": "663i 38 59 64 84 99 109 120 146 154 157 171 182 196 206 211 224 252 265 285 313 330 340 362 383 391 393 462 478 496 535 540 561 580 640 671 675 758 783 800 817 837 842 860 863 887 900 916 961 964 968 982 992 996 1004 1007 1043 1071 1137 1142 1159 1178 1198 1203 1208 1265 1272 1282 1287 1310 1317 1338 1348 1351 1380 1393 1402 1410 1416 1421 1423 1423 1429 1431 1458 1459 1484 2876 2886 2896 2914 2921 2925 2952 2961 2963 2990 2994 2997 3010 3015 3035 3039 3040 3072", "to_the_nearest_spectators_Å": ["H13–H(l) 2.43", "H5–H(l) 2.45", "H19–H(l) 2.55"], "structure_Å": "Rh1 0.00 0.00 2.07; C2 2.34 3.81 2.69; H3 2.56 3.41 3.70; H4 2.11 4.88 2.77; H5 3.25 3.68 2.09; C6 1.20 3.03 2.10; O7 1.49 1.73 1.93; C8 -0.15 3.51 2.21; H9 -0.27 4.50 2.64; C10 -1.37 2.73 2.18; C11 -2.65 3.43 2.55; H12 -2.80 3.32 3.64; H13 -3.50 2.96 2.04; H14 -2.62 4.50 2.31; O15 -1.47 1.48 1.95; C16 -0.95 -0.54 3.91; H17 -1.53 0.33 4.25; C18 -1.50 -1.27 2.82; H19 -2.45 -0.91 2.41; C20 -1.21 -2.73 2.53; H21 -1.59 -2.95 1.52; H22 -1.77 -3.39 3.22; C23 0.29 -3.04 2.58; H24 0.63 -3.31 3.59; H25 0.50 -3.92 1.95; C26 1.13 -1.85 2.09; H27 2.15 -2.46 1.29; C28 1.67 -0.91 3.00; H29 2.54 -0.34 2.66; C30 1.48 -0.93 4.51; H31 1.84 0.04 4.88; H32 2.14 -1.70 4.96; C33 0.01 -1.12 4.93; H34 -0.15 -0.63 5.90; H35 -0.22 -2.19 5.09; Rh(s) -0.81 -0.49 -0.73; Rh(s) 1.53 -1.43 0.05; Rh(s) 1.07 1.28 -0.03; Rh(s) 0.50 3.87 0.13; H(l) -4.98 1.39 0.93; H(l) 3.36 3.09 -0.29; H(l) -4.54 -1.26 1.00"}}, "notes": ["The two faces' tops are bound in unlike ways, so their difference includes a change of path.", "Where a top lies below the reactants or the products, the barrier is only the rise to the higher of those.", "In RPBE the reactant lies above the free molecule at this structure, so barriers and rates from that state mean little there."], "run_times": ["a search for a fragment's layers with the learned potential PET-MAD (162 atoms): 3,652 s on 16 vCPUs (AMD EPYC).", "anneals by molecular dynamics, and relaxations with a learned potential, and not DFT (140 atoms): 106 s on one shared H100.", "relaxations with a learned potential, and not DFT (140 atoms): 1 s on one shared H100.", "rev-vdW-DF2 relaxation of a slab in our DFT code, 4 runs (140 atoms): 114 to 231 s each on 16 vCPUs (AMD EPYC).", "rev-vdW-DF2 single point on a slab in our DFT code, with a search for lower electronic states, 4 runs (140 to 175 atoms): 77 to 1,601 s each on 16 vCPUs (AMD EPYC, Intel Xeon).", "a search for a fragment's poses with the learned potential PET-MAD (155 atoms): 2,779 s on 16 vCPUs (AMD EPYC).", "a search for a step's saddles with the learned potential PET-MAD, 3 runs (155 to 175 atoms): 912 to 2,825 s each on 16 vCPUs (Intel Xeon).", "a search for a fragment's poses among spectators with the learned potential PET-MAD (175 atoms): 2,094 s on 16 vCPUs (AMD EPYC).", "rev-vdW-DF2 search for a saddle and its ends in our DFT code, with the learned potential PET-MAD choosing the steps (175 atoms): 2,263 s on 16 vCPUs (AMD EPYC).", "r²SCAN+rVV10 single point on a slab in our DFT code, with a search for lower electronic states, 2 runs (140 to 175 atoms): 224 to 381 s each on 16 vCPUs (AMD EPYC, Intel Xeon).", "optB88-vdW single point on a slab in our DFT code, with a search for lower electronic states, 2 runs (140 to 175 atoms): 86 to 131 s each on 16 vCPUs (AMD EPYC).", "RPBE single point on a slab in our DFT code, with a search for lower electronic states, 2 runs (140 to 175 atoms): 63 to 71 s each on 16 vCPUs (AMD EPYC).", "rev-vdW-DF2 force constants of an adsorbate by finite differences in our DFT code, 6 runs (175 atoms): 1,601 to 2,890 s each on 16 vCPUs (AMD EPYC, Intel Xeon)."]}